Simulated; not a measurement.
{"formula": "Rb2PtAuO4", "space_group": "Amm2", "property": "Bader charges", "method": {"name": "r²SCAN, with Bader's analysis of the density", "program": "our DFT code", "known_error": "In our tests on over 100 crystals, our DFT code's and VASP's mean charges of an element differed by 0.01 e in the median, and by about 0.3 e at most, in perchlorates, where our DFT code's match a calculation with all the electrons."}, "notes": ["Sites are numbered by element in the order of the structure's list, and are given only where an element's atoms differ by 0.05 e or more.", "A range is over the atoms of one site, which the magnetic order or its distortion makes unlike.", "A Bader charge is not an oxidation state: in a salt it's usually smaller, and in an alloy it also counts how the atoms share the space.", "Our own script averages the atoms' charges, and gives any maximum of the density on a bond between two like atoms of a non-metal or metalloid to those atoms.", "The values leave out spin–orbit coupling.", "The remaining notes are on the crystal's structure and ground state.", "The magnetic orders were compared without spin–orbit coupling, which is strong on Pt, and can change which is lowest.", "r²SCAN can choose the wrong magnetic order, or give one to a crystal that really has none."], "caution": "The crystal's structure or ground state is in some doubt; see the notes after the results.", "values": {"mean_charges_e": {"Rb": 0.87, "Pt": 1.03, "Au": 1.09, "O": -0.97}, "charges_of_unlike_sites_e": {"O1": {"from": -1.0, "to": -0.94}, "O2": -0.96}, "mean_basin_volumes_Å3": {"Rb": 27.0, "Pt": 24.5, "Au": 23.0, "O": 15.9}}, "structure": {"cell": {"a": 6.051, "b": 4.756, "c": 12.113}, "sites": [["Rb", "2a", 0, 0, 0], ["Rb", "2b", 0.5, 0, 0.3953], ["Pt", "2a", 0, 0, 0.7002], ["Au", "2b", 0.5, 0, 0.6951], ["O", "4c", 0.2447, 0, 0.5906], ["O", "4c", 0.2543, 0, 0.8046]], "relaxed_in": "r²SCAN", "starting_structure": "a calculated one from the Open Quantum Materials Database"}, "ground_state": {"method": "r²SCAN", "program": "our DFT code", "energy_above_hull_meV_per_atom": 59, "magnetic_order": "antiferromagnetic", "kind_of_order_is_decided_in_this_method": false}, "notes_on_the_results": {"notes": ["The basins leave out 5% of the cell, where the density is under 0.001 electrons per bohr³.", "The remaining notes are on the crystal's structure and ground state.", "The magnetic order is undecided, since the lowest states are too close to rank with confidence.", "The pattern of the opposed spins is in doubt, since the order that was lowest in rougher runs seems to lack a change of structure by which the ground state gained. The gap depends on the order: in r²SCAN and on the same k-points, another state, with a net moment of 1.0 μB per formula unit, has a gap that is 0.11 eV narrower.", "In its magnetic order, a distortion shifts atoms by up to 0.07 Å, which is averaged out in the structure that is given.", "The ground state's band edges weren't searched for again with spin–orbit coupling, so its gap with that may be too wide.", "Without a U, the gap in r²SCAN of a compound with moments on an open d shell can be several times too narrow."]}, "run_times": {"this_property": ["Our DFT code, r²SCAN single point with Bader charges (32 atoms, 54 k-points, spin-polarised): 50 s on 16 vCPUs (AMD EPYC)."]}}